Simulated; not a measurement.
{"formula": "Sc2HfZr", "space_group": "R3m", "property": "Bader charges", "method": {"name": "r²SCAN, with Bader's analysis of the density", "program": "our DFT code", "known_error": "In our tests on over 100 crystals, our DFT code's and VASP's mean charges of an element differed by 0.01 e in the median, and by about 0.3 e at most, in perchlorates, where our DFT code's match a calculation with all the electrons."}, "notes": ["A Bader charge is not an oxidation state: in a salt it's usually smaller, and in an alloy it also counts how the atoms share the space.", "Our own script averages the atoms' charges, and gives any maximum of the density on a bond between two like atoms of a non-metal or metalloid to those atoms.", "Electrons between the atoms, as in an electride, count as an atom's unless the density has a maximum there.", "The values leave out spin–orbit coupling."], "caution": "The crystal's structure or ground state is in some doubt; see the notes after the results.", "values": {"mean_charges_e": {"Sc": 1.01, "Hf": -1.16, "Zr": -0.86}, "mean_basin_volumes_Å3": {"Sc": 15.2, "Hf": 32.3, "Zr": 31.2}}, "structure": {"cell": {"a": 3.226, "c": 31.294}, "sites": [["Sc", "3a", 0, 0, 0], ["Sc", "3a", 0, 0, 0.1642], ["Hf", "3a", 0, 0, 0.416], ["Zr", "3a", 0, 0, 0.5814]], "relaxed_in": "r²SCAN", "starting_structure": "a calculated one from the Alexandria database"}, "ground_state": {"method": "r²SCAN", "program": "our DFT code", "energy_above_hull_meV_per_atom": 69, "magnetic_order": "antiferromagnetic", "kind_of_order_is_decided_in_this_method": false}, "notes_on_the_results": {"notes": ["The remaining notes are on the crystal's structure and ground state.", "The magnetic order is undecided, since the lowest states are too close to rank with confidence. DFT often gives a metal weak moments that the real one lacks, so this one's may not be real."]}, "run_times": {"this_property": ["Our DFT code, r²SCAN single point with Bader charges (8 atoms, 1,323 k-points, spin-polarised): 62 s on 16 vCPUs (AMD EPYC)."]}}